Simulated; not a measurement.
{"material": "HfO2 with Ti on 37.5% of the cation sites, stress-free", "series": ["HfO2 with n Ti on cation sites, in a cell of 32 formula units, stress-free: the number n changes", "Fluorite oxides with 12 Ti on cation sites, in a cell of 32 formula units, stress-free: the host changes", "HfO2 with 12 X on cation sites, in a cell of 32 formula units, stress-free: the element X changes"], "method": "Plane-wave PAW DFT in our DFT code, with static nuclei, in a neutral periodic cell of 32 formula units, Hf20Ti12O64. Structures were searched with the learned potential PET-MAD, which also proposed the steps, and relaxed on r²SCAN+rVV10's forces at the k-point (¼, ¼, ¼). Values in r²SCAN, PBEsol and LDA are each relaxed again in that functional, on its own lattice, and HSE06's are single points on the r²SCAN+rVV10 structures. Energies, gaps and charges are taken on four k-points that include Γ, after a search for lower electronic states, which also tries spin in the main method, and in the others if the gap is narrow. A gap is between the last filled and the first empty level there, a defect's included. The smooth cutoff is centred at 570 eV, or 510 eV in HSE06. The cell's edges are free and its angles held, but for the monoclinic phase's own. The polar phase's long axis is a, its polar and spacer layers alternate along b, and its polar axis is c. Space groups are those of the pure oxides. Each phase was tested for a plateau by relaxing its atoms further, towards 0.001 eV/Å, and then its cell if they moved, and any fall of over 0.5 meV per formula unit was kept. The cations are in one fixed quasi-random arrangement. Coordinations are Hoppe's effective ones, with their weighted bond lengths. The search for the tetragonal phase leans against forms in which Hf and Zr lose their eighth bond, and of two searches for a sevenfold phase, one that keeps it whole is preferred to one that half collapses. Two cells' levels are lined up by the mean electrostatic potential at their O atoms. There is no vibrational, surface or interface energy.", "known_errors": ["The checks against measurements give mean differences, for r²SCAN+rVV10 unless another method is named. Our marks were set beforehand. A value's is in brackets, and changes between compositions or stresses have to be within 50% of their size, with 80% going the right way.", "The polar phase's lattice constants, against measured ones of HfO2 with Ce, Y or Zr and of ZrO2: 0.6% off on 16 values (mark 1%). This met our marks.", "The HSE06 gap, against a film of Hf0.5Zr0.5O2: 6% too high on 1 value (mark 10%). This met our marks.", "The tetragonal phase's energy over the monoclinic's at 0 K, against the heats of that change in hot HfO2 and ZrO2: 28% too high on 2 values (mark 30%); the change is 98% off. This missed our marks.", "Whether the dopants with which one lab found a high remanent polarisation (Y, La, Sr, Ba, Nd, Sm and Er) favour polar over monoclinic HfO2, at 6.25%, more than those with a low one (Al, Ga, In, Mg, Co and Ni): 42 of 42 pairs go the right way. This met our marks. The order within either group wasn't tested.", "Which way HfO2's phases move with more Y, Sr, Ba, Mg or Ce, against experiment: 5 of 6 go the right way. This met our marks. The wrong one is Mg's.", "Other dopants weren't checked, nor the effects of vacancies or strain.", "VASP's r²SCAN+rVV10 differs by 6% on 23 energies (of 36 meV per formula unit on average).", "In undoped crystals, on 33 energies (of 47 meV per formula unit on average), the differences from the RPA are 6% for r²SCAN+rVV10, 33% for r²SCAN, 13% for PBEsol, 35% for LDA and 50% for HSE06.", "A doped cell's stress-free phases are searched twice, the second time harder. So a lower form may remain.", "Another quasi-random arrangement of the dopants changed 84 energies between phases by 24% on average, and 28 meV per formula unit at most."], "energy_over_the_monoclinic_phase_meV_per_formula_unit": {"antipolar orthorhombic (Pbca)": {"r²SCAN+rVV10": 64.4, "r²SCAN": 87.3, "PBEsol": 82.3, "LDA": 67.9, "HSE06": 103.3, "methods_agree_on_the_sign": "yes"}, "non-polar orthorhombic (Pbcn)": {"r²SCAN+rVV10": 26.5, "r²SCAN": 4.6, "PBEsol": 51.0, "LDA": 96.1, "HSE06": -17.2, "methods_agree_on_the_sign": "no"}}, "lowest_of_these": {"r²SCAN+rVV10": "monoclinic", "r²SCAN": "monoclinic", "PBEsol": "monoclinic", "LDA": "monoclinic", "HSE06": "Pbcn"}, "r²SCAN+rVV10_over_the_polar_phase_in_two_other_quasi_random_arrangements_searched_once_meV_per_formula_unit": ["no polar phase was found", "no polar phase was found"], "phases": {"polar orthorhombic (Pca2₁)": {"search": "PET-MAD relaxed 27 starts, of which 0 kept this phase, and r²SCAN+rVV10 refined 2.", "not_found": "In r²SCAN+rVV10 it relaxed to a structure nearer to the Pbcn phase. It ended 0.10 Å rms from the pure Pbcn phase, with 0 atoms over 0.7 Å from its sites, and 0% of the way to the monoclinic phase. That end lies at +26.5 meV per formula unit from the monoclinic phase."}, "monoclinic (P2₁/c)": {"search": "PET-MAD relaxed 51 starts, of which 51 kept this phase, and r²SCAN+rVV10 refined 2.", "r²SCAN+rVV10": {"a_b_c_A": [5.202, 4.984, 5.066], "angles_deg": [90.0, 90.0, 99.4], "volume_per_cation_site_A3": 32.4, "by_element": {"Ti": {"coordination": 6.0, "bond_A": 2.004, "bader_charge_e": 2.35}, "Hf": {"coordination": 6.7, "bond_A": 2.111, "bader_charge_e": 2.72}, "O": {"coordination": 3.3, "bond_A": 2.071, "bader_charge_e": -1.29}}}, "r²SCAN": {"a_b_c_A": [5.236, 5.006, 5.066], "angles_deg": [90.0, 90.0, 99.4]}, "PBEsol": {"a_b_c_A": [5.198, 4.985, 5.068], "angles_deg": [90.0, 90.0, 99.7]}, "LDA": {"a_b_c_A": [5.137, 4.935, 5.032], "angles_deg": [90.0, 90.0, 99.7]}, "gap_eV": {"r²SCAN+rVV10": 3.02, "r²SCAN": 3.06, "PBEsol": 2.65, "LDA": 2.62, "HSE06": 4.24}}, "antipolar orthorhombic (Pbca)": {"search": "PET-MAD relaxed 51 starts, of which 51 kept this phase, and r²SCAN+rVV10 refined 2.", "r²SCAN+rVV10": {"a_b_c_A": [5.123, 4.873, 4.956], "volume_per_cation_site_A3": 30.93, "by_element": {"Ti": {"coordination": 6.5, "bond_A": 2.031, "bader_charge_e": 2.35}, "Hf": {"coordination": 6.8, "bond_A": 2.119, "bader_charge_e": 2.72}, "O": {"coordination": 3.4, "bond_A": 2.079, "bader_charge_e": -1.29}}}, "r²SCAN": {"a_b_c_A": [5.134, 4.888, 4.972]}, "PBEsol": {"a_b_c_A": [5.121, 4.872, 4.953]}, "LDA": {"a_b_c_A": [5.078, 4.831, 4.905]}, "gap_eV": {"r²SCAN+rVV10": 2.89, "r²SCAN": 2.88, "PBEsol": 2.49, "LDA": 2.5, "HSE06": 4.12}}, "tetragonal (P4₂/nmc)": {"search": "PET-MAD relaxed 27 starts, of which 0 kept this phase, and r²SCAN+rVV10 refined 2.", "not_found": "In r²SCAN+rVV10 it relaxed to a structure nearer to the Pbcn phase. It ended 0.11 Å rms from the pure Pbcn phase, with 0 atoms over 0.7 Å from its sites, and 1% of the way to the monoclinic phase. That end lies at +15.8 meV per formula unit from the monoclinic phase."}, "non-polar orthorhombic (Pbcn)": {"search": "PET-MAD relaxed 51 starts, of which 51 kept this phase, and r²SCAN+rVV10 refined 2.", "r²SCAN+rVV10": {"a_b_c_A": [5.635, 4.776, 5.077], "volume_per_cation_site_A3": 34.16, "by_element": {"Ti": {"coordination": 5.5, "bond_A": 1.958, "bader_charge_e": 2.37}, "Hf": {"coordination": 5.8, "bond_A": 2.068, "bader_charge_e": 2.73}, "O": {"coordination": 2.8, "bond_A": 2.021, "bader_charge_e": -1.3}}}, "r²SCAN": {"a_b_c_A": [5.661, 4.782, 5.092]}, "PBEsol": {"a_b_c_A": [5.638, 4.779, 5.072]}, "LDA": {"a_b_c_A": [5.572, 4.751, 5.026]}, "gap_eV": {"r²SCAN+rVV10": 3.4, "r²SCAN": 3.36, "PBEsol": 3.0, "LDA": 3.05, "HSE06": 4.64}}}, "r²SCAN+rVV10_structure_of_the_polar_start's_end": {"cell_A": [[11.269, 0.0, 0.0], [0.0, 9.555, 0.0], [0.0, 0.0, 10.154]], "fractional_positions": {"Ti": "0.0298 0.0030 0.0203; 0.0323 0.0003 0.5203; 0.9635 0.2428 0.2709; 0.2157 0.4987 0.2728; 0.4702 0.2567 0.2771; 0.5409 0.5031 0.5172; 0.4640 0.7424 0.7677; 0.7851 0.2569 0.0205; 0.7184 0.4987 0.2759; 0.7156 0.5067 0.7626; 0.7851 0.7457 0.0245; 0.7857 0.7482 0.5219", "Hf": "0.9625 0.2483 0.7744; 0.0329 0.4944 0.0307; 0.0324 0.5002 0.5136; 0.9628 0.7554 0.2705; 0.9625 0.7520 0.7715; 0.2136 0.0031 0.2671; 0.2152 0.0001 0.7704; 0.2884 0.2531 0.0280; 0.2856 0.2503 0.5182; 0.2112 0.4970 0.7705; 0.2818 0.7457 0.0150; 0.2824 0.7495 0.5174; 0.5278 0.9996 0.0206; 0.5362 0.9939 0.5234; 0.4707 0.2548 0.7674; 0.5449 0.4999 0.0191; 0.4661 0.7434 0.2676; 0.7150 0.0030 0.2651; 0.7161 0.9930 0.7801; 0.7839 0.2498 0.5192", "O": "0.1751 0.1115 0.1004; 0.0640 0.1174 0.3569; 0.1734 0.1135 0.6028; 0.0680 0.1080 0.8626; 0.0669 0.3748 0.1954; 0.1840 0.3955 0.4303; 0.0711 0.3821 0.6793; 0.1742 0.3815 0.9358; 0.1806 0.6036 0.1131; 0.0732 0.6138 0.3498; 0.1736 0.6152 0.6076; 0.0687 0.6115 0.8614; 0.0679 0.8915 0.1740; 0.1706 0.8879 0.4317; 0.0659 0.8918 0.6744; 0.1691 0.8818 0.9302; 0.4339 0.1469 0.1190; 0.3256 0.1420 0.3523; 0.4261 0.1326 0.6079; 0.3268 0.1338 0.8628; 0.3203 0.3721 0.1961; 0.4424 0.3668 0.4378; 0.3246 0.3627 0.6851; 0.4308 0.3659 0.9348; 0.4313 0.6360 0.0997; 0.3176 0.6298 0.3491; 0.4385 0.6322 0.6008; 0.3252 0.6347 0.8489; 0.3235 0.8661 0.1768; 0.4244 0.8630 0.4294; 0.3229 0.8577 0.6830; 0.4288 0.8566 0.9239; 0.6842 0.1215 0.0975; 0.5710 0.1229 0.3570; 0.6770 0.1097 0.6115; 0.5717 0.1079 0.8558; 0.5694 0.3848 0.1918; 0.6846 0.3963 0.4294; 0.5798 0.3942 0.6752; 0.6863 0.3852 0.9278; 0.6852 0.6169 0.1110; 0.5744 0.6071 0.3591; 0.6880 0.6156 0.6038; 0.5698 0.6139 0.8447; 0.5697 0.8919 0.1877; 0.6833 0.8801 0.4369; 0.5658 0.8759 0.6915; 0.6799 0.8760 0.9467; 0.9312 0.1350 0.1080; 0.8219 0.1409 0.3518; 0.9279 0.1293 0.6048; 0.8166 0.1427 0.8628; 0.8137 0.3685 0.1819; 0.9302 0.3554 0.4267; 0.8203 0.3744 0.6858; 0.9247 0.3590 0.9408; 0.9254 0.6431 0.1017; 0.8177 0.6339 0.3581; 0.9262 0.6424 0.6004; 0.8122 0.6357 0.8570; 0.8166 0.8584 0.1782; 0.9275 0.8736 0.4375; 0.8151 0.8555 0.6778; 0.9232 0.8747 0.9351"}}, "run_times": ["one phase's search with PET-MAD, and its r²SCAN+rVV10 relaxations in our DFT code, 20 runs (96 atoms): 138 to 849 s each on 8 vCPUs (AMD EPYC, Intel Xeon).", "tighter r²SCAN+rVV10 relaxations of the phases in our DFT code, 11 runs (96 atoms): 50 to 193 s each on 8 vCPUs (AMD EPYC, Intel Xeon).", "r²SCAN+rVV10 single points in our DFT code, with a search for lower electronic states and Bader charges (96 atoms): 409 s on 16 vCPUs (AMD EPYC).", "the phases, bands and saddle relaxed again in r²SCAN, in our DFT code, with steps from PET-MAD (96 atoms): 263 s on 8 vCPUs (AMD EPYC).", "tighter r²SCAN relaxations of the phases in our DFT code (96 atoms): 316 s on 8 vCPUs (AMD EPYC).", "r²SCAN single points in our DFT code, with a search for lower electronic states (96 atoms): 120 s on 16 vCPUs (AMD EPYC).", "the phases, bands and saddle relaxed again in PBEsol, in our DFT code, with steps from PET-MAD (96 atoms): 98 s on 8 vCPUs (AMD EPYC).", "tighter PBEsol relaxations of the phases in our DFT code (96 atoms): 99 s on 8 vCPUs (AMD EPYC).", "PBEsol single points in our DFT code, with a search for lower electronic states (96 atoms): 32 s on 16 vCPUs (AMD EPYC).", "the phases, bands and saddle relaxed again in LDA, in our DFT code, with steps from PET-MAD (96 atoms): 252 s on 8 vCPUs (AMD EPYC).", "tighter LDA relaxations of the phases in our DFT code (96 atoms): 127 s on 8 vCPUs (AMD EPYC).", "LDA single points in our DFT code, with a search for lower electronic states (96 atoms): 50 s on 16 vCPUs (Intel Xeon).", "HSE06 single points in our DFT code, with a search for lower electronic states (96 atoms): 1,733 s on 16 vCPUs (Intel Xeon)."]}